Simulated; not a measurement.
{"formula": "TiFe3", "space_group": "P4/mmm", "property": "magnetic moments under pressure", "method": {"name": "r²SCAN, from cells of slightly less and more volume with the shape and atoms relaxed, at 0 K", "program": "dft", "known_error": "In our tests of r²SCAN on three strongly magnetic metals, the net moment's fall with pressure was within 12% of the measured one in two of them, but three times too small in YFe₂, and in 29 crystals whose d ln m/d ln V was 1 or more, another meta-GGA found no magnetic order in half, and typically differed by a factor of two in the rest."}, "notes": ["The remaining notes are on the crystal's structure and ground state.", "r²SCAN puts the magnetic metals Cr, Fe and Co too low in energy beside many of their compounds, so one that has been made can seem unstable, most of all where that element is among its competing phases.", "r²SCAN can give a metal moments that are too large, or that the real one lacks, and can choose the wrong order."], "values": {"log_moment_slope_with_log_volume": 1.02, "hydrostatic_bulk_modulus_GPa": 156}, "structure": {"cell": {"a": 4.026, "c": 3.067}, "sites": [["Ti", "1a", 0, 0, 0], ["Fe", "1c", 0.5, 0.5, 0], ["Fe", "2e", 0, 0.5, 0.5]], "relaxed_in": "r²SCAN", "starting_structure": "a calculated one from the Alexandria database"}, "ground_state": {"method": "r²SCAN", "program": "dft", "energy_above_hull_meV_per_atom": 43, "magnetic_order": "ferrimagnetic"}, "notes_on_the_results": {"notes": ["With 2% less and more volume (steps of 0.02 in ln V), and the shape and atoms relaxed, in the same magnetic order, the pressure changes by +3.29 and −2.95 GPa, which is a bulk modulus of 156 GPa. Each 1% of volume changes a by 0.31% and c by 0.39%.", "The integral of the spin density's size, which is 2.29 μB per atom, changes by −2.00% when squeezed and by +2.08% when stretched, so d ln m/d ln V is 1.02. The net moment changes by −0.048 and +0.053 μB per formula unit."]}, "run_times": {"this_property": ["r²SCAN relaxation in a fixed cell, 7 runs (4 atoms, 4,312 k-points, spin-polarised, 1 step): 7 to 12 s each on 16 vCPUs (AMD EPYC), summing to 65 s."]}}